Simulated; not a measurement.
{"material": "amorphous As₂₀In₁₈Se₆₂", "nominal_atomic_percent": {"As": 20.0, "In": 18.0, "Se": 62.0}, "how_its_cells_were_made": "A learned potential (a NEP) cooled 6 melts of about 100 atoms (starting temperature 1200 K) at 0.7 to 2.1 K/ps, under 0.3 GPa, and another, PET-MAD, annealed them. VASP, in r²SCAN+rVV10 without spin, then relaxed each glass's atoms and volume at 0 K. The melts were cooled under a load, which was chosen to bring six trial glasses near their measured densities. So fast a quench leaves more disorder than a real glass has, and the composition may really crystallise or unmix.", "cell": "Number 5 of 6. One cell's values scatter about the glass's.", "atoms_in_the_cell": {"As": 20, "In": 18, "Se": 62}, "structure": {"method": "A learned potential's quench, last relaxed in r²SCAN+rVV10 by our DFT code.", "cubic_cell_side_angstrom": 14.343, "positions_angstrom": {"As": [[12.05, 3.61, 13.65], [9.88, 5.75, 14.25], [11.3, 4.15, 6.73], [10.27, 0.88, 7.68], [11.39, 11.72, 3.55], [7.03, 6.53, 3.09], [14.12, 12.8, 0.08], [13.41, 3.69, 4.0], [4.27, 11.31, 11.95], [2.8, 0.99, 10.63], [4.54, 14.31, 2.53], [6.67, 6.65, 11.65], [1.4, 6.58, 3.58], [10.51, 8.6, 8.21], [4.68, 10.96, 7.41], [6.83, 4.58, 7.72], [2.42, 7.92, 11.98], [8.5, 13.64, 2.93], [9.83, 0.76, 13.8], [13.77, 8.19, 8.82]], "In": [[11.06, 0.96, 4.3], [5.45, 8.93, 0.05], [3.24, 13.58, 5.98], [2.79, 2.87, 3.56], [6.57, 12.45, 0.04], [4.2, 4.23, 10.12], [0.65, 3.68, 11.41], [7.33, 10.25, 3.27], [0.86, 5.15, 7.36], [9.36, 13.34, 10.74], [14.11, 9.42, 1.9], [8.76, 11.93, 6.59], [13.84, 6.87, 13.37], [13.4, 0.3, 11.58], [9.22, 3.97, 3.27], [3.95, 5.36, 5.86], [7.71, 8.11, 6.37], [0.31, 12.95, 3.62]], "Se": [[0.01, 10.45, 8.21], [11.15, 12.94, 5.65], [12.89, 6.99, 1.43], [10.59, 11.03, 8.54], [6.8, 0.54, 1.7], [6.61, 4.32, 11.18], [5.23, 6.5, 13.57], [12.87, 4.84, 8.37], [2.29, 3.31, 6.27], [9.18, 10.79, 10.43], [13.96, 2.09, 13.47], [1.85, 10.82, 9.63], [8.08, 4.51, 0.95], [6.53, 10.44, 12.43], [4.37, 13.3, 13.21], [8.72, 1.94, 4.78], [4.55, 13.15, 8.24], [6.89, 10.28, 7.96], [12.75, 2.24, 5.98], [11.31, 13.4, 12.94], [3.84, 11.08, 5.23], [3.5, 9.39, 8.85], [12.85, 10.74, 0.14], [1.84, 7.22, 5.95], [9.13, 6.36, 4.24], [4.99, 6.11, 8.2], [1.68, 12.28, 1.54], [9.85, 3.14, 8.37], [5.15, 10.83, 1.83], [2.12, 8.64, 2.63], [7.86, 0.14, 12.53], [8.51, 6.3, 8.0], [10.42, 7.72, 1.25], [3.05, 2.82, 12.22], [11.49, 14.25, 9.55], [10.3, 2.62, 12.34], [12.66, 5.07, 11.8], [0.53, 1.62, 9.69], [7.83, 8.26, 1.47], [3.68, 1.74, 1.27], [12.31, 13.77, 2.5], [4.29, 1.84, 8.99], [8.83, 11.81, 1.33], [11.61, 3.15, 2.5], [0.42, 2.26, 2.73], [6.29, 4.34, 5.36], [3.49, 5.43, 3.1], [0.73, 13.95, 5.91], [2.96, 9.84, 13.49], [1.98, 6.19, 13.6], [0.14, 8.75, 11.72], [0.75, 12.75, 12.21], [8.9, 7.06, 12.47], [5.83, 8.18, 4.6], [1.83, 5.5, 9.83], [13.41, 10.57, 4.21], [11.8, 8.21, 10.19], [9.35, 9.73, 5.03], [4.59, 1.12, 4.68], [8.2, 14.15, 8.22], [7.01, 12.69, 4.59], [12.35, 8.35, 6.76]]}}, "density": {"method": "The volume that VASP's r²SCAN+rVV10 gave after the learned potential's quench.", "known_error": "It was about 4% under the measured density in 32 chalcogenide glasses and films.", "g_per_cm3": 4.76}, "thermal_conductivity": {"method": "Calculated by the harmonic theory of Allen and Feldman, in r²SCAN+rVV10 without spin, by our plane-wave PAW DFT code. That relaxed the cell's atoms again at its volume, to 0.003 eV/Å, and found its force constants by perturbation theory, at 300 eV and Γ. They were interpolated to 4×4×4 wavevectors, with the long-ranged forces of the Born charges. A mode's diffusivity sums its couplings to the others by the heat flux, and we gave that sum's delta function a Gaussian's standard deviation of 0.4 meV, which is four spacings of the lower half of the modes. The modes have Bose–Einstein statistics, and the structure is frozen at every temperature. Anharmonicity, the long free paths of sound waves, any electrons' heat and a film's interfaces are left out.", "known_error": "It usually reads low, and it failed its check on changes. For about 35 chalcogenide glasses and films at room temperature, it gave a median of about 0.75 of the measured value, and 0.6 to 1.15 for eight in ten. Most bulk selenides read about 0.7, as did Ge₂Sb₂Te₅, the best-measured film, while one laboratory's films and two Te-rich glasses mostly read high. It followed the changes among bulk Ge–Ga–Se glasses, but among like tellurides it did worse than assuming none. Other temperatures are unchecked, and many such glasses soften or crystallise below 600 K.", "at_300_k_w_per_m_k": 0.162, "along_x_y_and_z_at_300_k_w_per_m_k": [0.182, 0.164, 0.141], "by_temperature_w_per_m_k": {"100 K": 0.144, "150 K": 0.154, "200 K": 0.159, "250 K": 0.161, "300 K": 0.162, "400 K": 0.164, "500 K": 0.164, "600 K": 0.165}}, "dielectric_response": {"method": "Perturbation theory in r²SCAN+rVV10 by our DFT code, on one shifted k-point, with the ions' part from the harmonic modes at Γ. One soft mode can dominate that part in a cell.", "known_error": "These weren't checked against measurements, and defect levels in a quenched cell's gap can inflate them. In 99 chalcogenide cells the electronic constant was a median 6% above that of a method in VASP, and the static one 9%.", "electronic_dielectric_constant": 7.71, "static_dielectric_constant": 16.2, "mean_born_charges_e": {"As": 1.87, "In": 3.06, "Se": -1.49}}, "notes_on_the_results": {"remarks": ["3 of the 6 melts showed Bragg peaks at first, and ended amorphous only when cooled again, faster."]}, "run_times": ["r²SCAN+rVV10 relaxation, perturbation theory with a field and Allen–Feldman sums in our DFT code (100 atoms): 1,083 s on 16 vCPUs (AMD EPYC)."]}